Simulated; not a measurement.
{"formula": "C13H12N4O", "space_group": "P-1", "property": "band gap", "method": {"name": "HSE06, without phonons or spin–orbit coupling, but for the values that name the coupling", "program": "dft", "known_error": ""}, "notes": ["Coordinates of k are in the reciprocal axes of the conventional cell."], "values": {"band_gap_eV": 3.6, "gap_type": "indirect, but nearly direct", "valence_top_at": "zone-boundary point k = (0.5, 0.5, 0.5)", "conduction_bottom_at": "zone-boundary point k = (0.5, 0.5, 0)", "least_direct_gap_eV": 3.61, "least_direct_gap_at": "zone-boundary point k = (0.5, 0.5, 0)", "band_gap_with_spin_orbit_eV": 3.6}, "structure": {"cell": {"a": 7.047, "b": 7.467, "c": 11.097, "alpha": 74.8, "beta": 84.12, "gamma": 85.38}, "sites": [["C", "2i", 0.03, 0.2427, 0.1665], ["C", "2i", 0.1356, 0.6714, 0.2398], ["C", "2i", 0.1449, 0.5072, 0.1853], ["C", "2i", 0.1547, 0.8037, 0.4169], ["C", "2i", 0.1451, 0.2541, 0.0553], ["C", "2i", 0.2607, 0.451, 0.5428], ["C", "2i", 0.2598, 0.5193, 0.0737], ["C", "2i", 0.3221, 0.2713, 0.621], ["C", "2i", 0.3245, 0.1059, 0.5834], ["C", "2i", 0.3803, 0.2649, 0.7391], ["C", "2i", 0.3863, 0.9392, 0.6619], ["C", "2i", 0.444, 0.0978, 0.8166], ["C", "2i", 0.4476, 0.9345, 0.7782], ["H", "2i", 0.0581, 0.7779, 0.5024], ["H", "2i", 0.0644, 0.8705, 0.7984], ["H", "2i", 0.1028, 0.9239, 0.3474], ["H", "2i", 0.1407, 0.1506, 0.0031], ["H", "2i", 0.2445, 0.5644, 0.5885], ["H", "2i", 0.2972, 0.8268, 0.4383], ["H", "2i", 0.2788, 0.1115, 0.4921], ["H", "2i", 0.3522, 0.6342, 0.0373], ["H", "2i", 0.3744, 0.3913, 0.7706], ["H", "2i", 0.3886, 0.8111, 0.633], ["H", "2i", 0.492, 0.096, 0.9066], ["H", "2i", 0.4968, 0.8034, 0.8383], ["O", "2i", 0.1032, 0.8262, 0.1709], ["N", "2i", 0.0297, 0.3676, 0.233], ["N", "2i", 0.1657, 0.645, 0.3633], ["N", "2i", 0.2243, 0.4716, 0.4286], ["N", "2i", 0.2623, 0.392, 0.0089]], "relaxed_in": "r²SCAN+rVV10", "starting_structure": "a measured one from the Crystallography Open Database"}, "ground_state": {"method": "r²SCAN+rVV10", "program": "dft", "energy_above_hull_meV_per_atom": 264, "band_gap_eV": 2.75, "magnetic_order": "none"}, "notes_on_the_results": {"notes": ["At their nearest, the two edges' k-points lie 0.29 Å⁻¹ apart.", "Spin–orbit coupling doesn't change the gap in r²SCAN on this structure, and so is taken not to change HSE06's.", "The remaining notes are on the crystal's structure and ground state.", "Its volume ends 7% smaller than in the measured structure from which it began. The calculation leaves out thermal and zero-point expansion."]}, "run_times": {"this_property": ["HSE06 single point with band energies (60 atoms, 18 k-points, bands at 7 k-points): 53 s on 32 vCPUs (Intel Xeon).", "r²SCAN single point, 2 runs (60 atoms): 25 s (18 k-points) and 29 s (80 k-points) on 16 vCPUs (Intel Xeon).", "r²SCAN single point with band energies, 3 runs (60 atoms, 18 k-points): from 9 s (bands at 15 k-points) to 25 s (bands at 108 k-points) on 16 vCPUs (Intel Xeon), summing to 57 s.", "r²SCAN+SOC single point with band energies (60 atoms, 18 k-points, with a search for the band edges over many further k-points): 36 s on 16 vCPUs (Intel Xeon).", "Together these used 67 vCPU-minutes.", "Of these, the runs added for a study of the band edges with spin–orbit coupling (methods run: r²SCAN, r²SCAN+SOC) used 39 vCPU-minutes.", "A calculation may also rest on runs that weren't added for it."]}}